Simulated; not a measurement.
{"formula": "Ag2(SO4)F", "space_group": "C2", "property": "magnetic ground state among collinear orders", "method": {"name": "r²SCAN+rVV10", "program": "dft", "known_error": "On oxides and halides that come out as metals without a U in our tests, it told rightly whether a magnet has a net moment or is an antiferromagnet in 25 of 44, and gave moments to 32 of 38 that have no magnetic order. Its competing phases and elements may have used any of our builds. Put on one zero, their energies agreed within 0.13 meV per atom in nine of ten, but about one magnetic run in fifty ended in another state."}, "caution": "Some of these results are doubtful; see the notes after them.", "values": {"magnetic_order": "none", "kind_of_order_is_decided_in_this_method": true, "net_moment_μB_per_formula_unit": 0.0}, "structure": {"cell": {"a": 7.3, "b": 5.873, "c": 4.993, "beta": 111.18}, "sites": [["Ag", "4c", 0.1808, 0, 0.2705], ["S", "2a", 0, 0.5028, 0], ["O", "4c", 0.0518, 0.3619, 0.2619], ["O", "4c", 0.1697, 0.6518, 0.0149], ["F", "2b", 0, 0.894, 0.5]], "relaxed_in": "r²SCAN+rVV10", "starting_structure": "a calculated one from the Alexandria database"}, "ground_state": {"method": "r²SCAN+rVV10", "program": "dft", "energy_above_hull_meV_per_atom": 32}, "notes_on_the_results": {"notes": ["By their coarse meshes of k-points, the list's energies can be several meV off.", "The crystal's relaxation began in space group I222 with 8 atoms in the primitive cell, and didn't keep that symmetry.", "This is the lowest state found from 15 collinear starts. The list's distances and energies, per Ag, are from rougher runs with fewer k-points, on one structure from earlier in the search, far from the final one. With the two compared states relaxed and with the full k-points, this state lies 165 meV per Ag below parallel spins.", "By the formula's charges, there are holes on its Ag or its anions, which r²SCAN+rVV10 may spread too far. So the real crystal may have moments or a gap, as most other salts with such holes do in our calculations."]}}